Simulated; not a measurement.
{"formula": "Fr2SiB4O9", "space_group": "C2", "property": "band gap", "method": {"name": "HSE06, without phonons or spin–orbit coupling, but for the values that name the coupling", "program": "dft"}, "notes": ["The change that spin–orbit coupling makes to the gap is from HSE06 made self-consistent with it.", "Coordinates of k are in the reciprocal axes of the conventional cell.", "The remaining notes are on the crystal's structure and ground state.", "Nearly all the compounds of Fr from which the hull is built are copies of like elements' compounds, so a missing competing phase is likelier than usual."], "values": {"band_gap_eV": 6.04, "gap_type": "indirect, but nearly direct", "valence_top_at": "zone-boundary point k = (0, 1, 0)", "conduction_bottom_at": "Γ", "least_direct_gap_eV": 6.05, "least_direct_gap_at": "Γ", "band_gap_with_spin_orbit_eV": 6.02, "least_direct_gap_with_spin_orbit_eV": 6.05}, "structure": {"cell": {"a": 9.587, "b": 9.955, "c": 6.797, "beta": 133.71}, "sites": [["Fr", "2a", 0, 0, 0], ["Fr", "2b", 0, 0.2726, 0.5], ["Si", "2a", 0, 0.515, 0], ["B", "4c", 0.0516, 0.6758, 0.3828], ["B", "4c", 0.2221, 0.8167, 0.7915], ["O", "2b", 0, 0.5939, 0.5], ["O", "4c", 0.1152, 0.7634, 0.8365], ["O", "4c", 0.1167, 0.5995, 0.277], ["O", "4c", 0.1561, 0.4204, 0.0358], ["O", "4c", 0.214, 0.7712, 0.5952]], "relaxed_in": "r²SCAN", "starting_structure": "a guess, made by putting other elements into another crystal's structure, with its cell estimated from like compounds, by learned potentials and a fit to DFT's volumes"}, "ground_state": {"method": "r²SCAN", "program": "dft", "energy_above_hull_meV_per_atom": 0, "band_gap_eV": 5.01, "band_gap_with_spin_orbit_eV": 5.0, "magnetic_order": "none"}, "notes_on_the_results": {"on_the_method": {"known_error": "In our tests on 19 crystals other than halides to which it gave over 6 eV, HSE06 missed the measured gap, mostly an edge of absorption, by 0.65 eV on average, and was usually too narrow."}}, "run_times": {"this_property": ["HSE06 single point with band energies, 2 runs (16 atoms): 8 s (16 k-points, bands at 1 k-point) and 18 s (3×3×3 k-mesh, bands at 5 k-points) on 16 vCPUs.", "HSE06+SOC single point with band energies (16 atoms, 16 k-points, bands at 1 k-point): 3.3 min on 32 vCPUs (Intel Xeon).", "Together these used 1.9 vCPU-hours."]}}